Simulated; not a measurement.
{"film": "amorphous InGaZnO₄ of low density (4.75 g/cm³)", "defect": "an oxygen vacancy", "method": "Plane-wave PAW DFT in VASP 6.6.1, with the potentials In_d, Ga_d_GW, Zn, O and H, at 450 eV, in a periodic amorphous cell of about 72 metal atoms, made self-consistent at the one k-point (¼, ¼, ¼). Each run begins with a rough one in PBEsol, which in a charged cell gives a BRMIX warning, as it starts from neutral atoms. Every run is a single point at a structure that r²SCAN relaxed in our DFT code, in a cell that a learned potential had quenched. A defect's structure is a minimum from a search about one site. It needn't be the lowest there, nor its charge the stable one. The cell has one defect for about 100 O, and a uniform background cancels any charge. Its O are matched to the perfect film's by the least movement, which also names any vacant site, and a distance from the defect is from the nearest of that site and its H. The O K edge is the absorption of X-rays by one O's 1s electron, in the dipole approximation, as the mean of three polarisations. The cell is made self-consistent, without spin, with a whole 1s electron or half of one taken from that O and from the cell, in the meta-GGA r²SCAN or LAK. With that density held, the empty levels are found at four special k-points. A line's energy is its level, plus the cost in total energy of the whole hole in the same functional, plus one constant for each method, which puts crystalline ZnO's highest peak at 537.6 eV, the median of seven published spectra, which span 1.1 eV. Lines are Gaussians, 1 eV wide at half height, and there are no vibrations or excitations of a second electron. Everything is for 528 to 548 eV. The edge is where the cross-section first reaches 0.25 Mb, the mean energy is weighted by it, and a peak is a maximum that stands out by 3% of the highest. An initial-state shift is the depth of r²SCAN's 1s level with no hole, less the mean in the perfect cell. For that, the levels of the half of the atoms that lie furthest from the defect are aligned with the perfect cell's. The O is the hydroxyl's, or at a vacancy the one within 4 Å whose level the vacancy changes most, up or down. It's compared with the O at the same site of the perfect film. A film's spectrum would be the mean over all its O. The initial-state shifts aren't corrected for the charged defect's periodic images or background. In, Ga and Zn count as bonded to O within 2.65, 2.35 and 2.5 Å, and to H within 2.45, 2.2 and 2.25, and H to O within 1.3.", "film's_making": "The film is modelled by 8 cubic, periodic and stoichiometric cells of 168 atoms, with no surface and no hydrogen of their own. A learned potential cooled each from a melt, at 10 K/ps from 1,900 to 700 K, in a swollen box that it then released, which left it less dense, with wider voids. r²SCAN relaxed the cells to zero pressure, though a cube keeps a shear stress of about 1 GPa, and aged them: it put a vacancy (neutral, and +2) or a proton at each O, or a hydride beside each metal atom, relaxed, undid that and relaxed again, and kept any form that was over 0.04 eV lower with no O–O or metal–metal bond. A wider search can still find lower ones. A sputtered or ALD film isn't made so, and its structure may differ.", "known_errors": "At three sites in r²SCAN with a whole hole, a 3×3×3 mesh in place of the four k-points changed the cross-section by 1% on average, and moved the edge and peaks by at most 0.1 eV, though a faint peak can come or go. No larger cell was tried, and no second code has repeated a spectrum.", "lab_check": "Six measured peaks of crystalline β-Ga₂O₃, In₂O₃ and Mg(OH)₂ were compared with our nearest ones. On the scale that we had fixed beforehand, from the highest peaks of ZnO and MgO, r²SCAN's with a whole hole were 1.0 eV off on average, or 30% of the peaks' spacing, which misses our bar of 15%. That matched different peaks of MgO, so after seeing the spectra we set the scale here on ZnO alone. On it the miss is 0.5 eV (15%) with a whole hole in either functional, which is no fresh test. Half a hole does as well on the oxides, but gives no separate first peak in the hydroxide. The heights weren't checked, and we found no measured spectrum of a film like these or of a defect.", "series": "O K edges: oxygen vacancies in amorphous InGaZnO₄ of low density (4.75 g/cm³)", "cell": {"name": "cell 3, site 92", "atoms_with_no_defect": "In24 Ga24 Zn24 O96", "side_Å": 13.65, "film's_density_g/cm³": 4.75}, "charge": "+2", "metals_about_the_vacant_site_in_the_perfect_film": "In3", "atoms_within_4_Å_of_the_defect_or_described_below,_by_their_numbers_in_this_cell,_xyz_in_Å": "the vacant site: 0.00 0.00 0.00; O 92: -1.21 -1.00 1.74; In 21: 0.83 -0.50 2.14; In 23: -2.45 -0.44 0.10; O 125: 0.34 1.90 -1.70; O 96: 0.58 1.57 2.07; In 18: 1.10 2.51 0.13; O 124: -2.38 0.29 -1.84; O 93: 2.69 -1.06 1.44; Ga 32: -1.20 1.41 -2.65; O 97: -2.19 -2.57 -0.12; O 129: -2.61 1.28 1.78; O 147: 0.57 -2.78 2.05; Ga 44: -1.19 -3.09 1.36; Zn 71: -2.27 -0.21 3.13; O 128: -0.36 3.74 1.00; O 130: 2.96 2.28 1.10; In 17: -1.20 2.60 2.67", "about_this_form": ["A wider search in r²SCAN has since found a lower form at this site and charge.", "The perfect film here is a lower form of the cell, to which the search for this defect led."], "O": "atom 96", "is": "the most changed O within 4 Å", "neighbours_(and_how_many_O_each_metal_has)": "In at 2.09 Å (5 O), In at 2.14 Å (5 O), In at 2.22 Å (5 O), In at 2.32 Å (5 O)", "from_the_defect_Å": 2.66, "in_the_perfect_film": "In at 2.11 Å (5 O), In at 2.14 Å (6 O), In at 2.17 Å (5 O), In at 2.23 Å (5 O)", "moved_from_there_Å": 0.29, "initial-state_shift_in_r²SCAN_eV": 0.87, "of_which_the_change_from_the_perfect_film_eV": 0.96, "absorption_in_the_perfect_film": {"cross-section_in_Mb_at_every_0.5_eV_from_528_eV": {"r²SCAN, whole hole": "0.00 0.00 0.00 0.00 0.01 0.03 0.09 0.22 0.48 0.79 0.91 0.89 0.80 0.64 0.56 0.54 0.55 0.55 0.59 0.68 0.75 0.79 0.86 0.86 0.72 0.61 0.58 0.55 0.49 0.43 0.41 0.36 0.31 0.32 0.32 0.31 0.32 0.33 0.32 0.30 0.31", "r²SCAN, half a hole": "0.00 0.00 0.00 0.00 0.02 0.07 0.15 0.29 0.51 0.72 0.84 0.93 0.91 0.78 0.67 0.62 0.58 0.58 0.66 0.75 0.81 0.93 1.06 1.00 0.87 0.83 0.82 0.73 0.63 0.58 0.50 0.42 0.39 0.39 0.38 0.38 0.39 0.38 0.36 0.35 0.36", "LAK, whole hole": "0.00 0.00 0.00 0.00 0.01 0.04 0.11 0.24 0.48 0.72 0.83 0.85 0.77 0.63 0.58 0.55 0.55 0.55 0.58 0.66 0.73 0.78 0.83 0.79 0.65 0.57 0.57 0.56 0.49 0.43 0.40 0.36 0.31 0.31 0.31 0.32 0.32 0.32 0.31 0.30 0.30"}, "peaks_in_eV_(and_Mb)": {"r²SCAN, whole hole": "533.0 (0.91), 539.2 (0.88)", "r²SCAN, half a hole": "533.7 (0.94), 539.1 (1.07)", "LAK, whole hole": "533.4 (0.85), 539.1 (0.83)"}, "edge_eV": {"r²SCAN, whole hole": 531.57, "r²SCAN, half a hole": 531.39, "LAK, whole hole": 531.52}, "mean_energy_eV": {"r²SCAN, whole hole": 538.48, "r²SCAN, half a hole": 538.69, "LAK, whole hole": 538.5}}, "absorption_with_the_defect": {"cross-section_in_Mb_at_every_0.5_eV_from_528_eV": {"r²SCAN, whole hole": "0.00 0.00 0.00 0.00 0.00 0.02 0.07 0.28 0.84 1.23 1.12 0.84 0.64 0.55 0.51 0.53 0.56 0.59 0.59 0.59 0.59 0.63 0.63 0.59 0.57 0.52 0.48 0.47 0.46 0.44 0.41 0.42 0.41 0.37 0.35 0.33 0.30 0.31 0.33 0.34 0.34", "r²SCAN, half a hole": "0.00 0.00 0.00 0.00 0.01 0.03 0.12 0.38 0.81 1.16 1.19 1.04 0.85 0.68 0.65 0.66 0.67 0.67 0.66 0.68 0.74 0.78 0.75 0.72 0.68 0.63 0.61 0.60 0.56 0.53 0.51 0.49 0.45 0.45 0.42 0.36 0.35 0.36 0.38 0.36 0.37", "LAK, whole hole": "0.00 0.00 0.00 0.00 0.01 0.05 0.12 0.40 0.92 1.09 0.95 0.75 0.62 0.56 0.54 0.55 0.56 0.55 0.56 0.55 0.57 0.62 0.60 0.57 0.55 0.49 0.45 0.44 0.44 0.43 0.42 0.42 0.39 0.36 0.35 0.33 0.31 0.31 0.33 0.33 0.33"}, "peaks_in_eV_(and_Mb)": {"r²SCAN, whole hole": "532.6 (1.24), 538.7 (0.64)", "r²SCAN, half a hole": "532.8 (1.22), 538.5 (0.78)", "LAK, whole hole": "532.4 (1.10), 538.6 (0.62)"}, "edge_eV": {"r²SCAN, whole hole": 531.46, "r²SCAN, half a hole": 531.3, "LAK, whole hole": 531.31}, "mean_energy_eV": {"r²SCAN, whole hole": 538.25, "r²SCAN, half a hole": 538.31, "LAK, whole hole": 538.23}}, "change_from_the_perfect_film_eV": {"edge": {"r²SCAN, whole hole": -0.11, "r²SCAN, half a hole": -0.08, "LAK, whole hole": -0.2}, "mean energy": {"r²SCAN, whole hole": -0.23, "r²SCAN, half a hole": -0.38, "LAK, whole hole": -0.27}}, "run_times": ["r²SCAN ground state, with core levels and field gradients, in VASP, 2 runs (167 to 168 atoms): 609 to 666 s each on 16 vCPUs (AMD EPYC, Intel Xeon).", "r²SCAN single point with a core hole, and its absorption at that density, in VASP, 2 runs (167 to 168 atoms): 1,527 to 3,379 s each on 16 vCPUs (Intel Xeon).", "r²SCAN single point with half a core hole, and its absorption at that density, in VASP, 2 runs (167 to 168 atoms): 1,777 to 3,589 s each on 16 vCPUs (AMD EPYC, Intel Xeon).", "LAK single point with a core hole, and its absorption at that density, in VASP, 2 runs (167 to 168 atoms): 2,756 to 4,423 s each on 16 vCPUs (AMD EPYC, Intel Xeon).", "LAK ground state, with core levels and field gradients, in VASP, 2 runs (167 to 168 atoms): 565 to 937 s each on 16 vCPUs (AMD EPYC, Intel Xeon)."]}